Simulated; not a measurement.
{"formula": "ZrSi2O6", "space_group": "C2/c", "property": "elastic stiffness", "method": {"name": "r²SCAN, from the stresses under strains of about 1% with the atoms relaxed, at 0 K", "program": "dft", "known_error": "In our tests of r²SCAN on semiconductors and insulators without moments, the bulk modulus was typically 6% from the measured one (167 crystals), and the shear modulus 4%, mostly too high (57)."}, "notes": ["The constants are the independent ones, in Voigt's notation, with x along a and y in the plane of a and b.", "The first three moduli are a polycrystal's, as Hill's means of Reuss's and Voigt's bounds, and they give the sound speeds and the Debye temperature. The hydrostatic bulk modulus is a single crystal's, in the limit of zero pressure. The minimum conductivity is Cahill's estimate of what vibrations alone would carry in the same solid fully disordered, at high temperature, and isn't the crystal's.", "An elastically stable crystal can still have unstable vibrations.", "The remaining notes are on the crystal's structure and ground state.", "The gap in r²SCAN is typically 20 to 30% too narrow, by our tests."], "values": {"bulk_modulus_GPa": 100, "shear_modulus_GPa": 57.3, "young_modulus_GPa": 144, "poisson_ratio": 0.26, "elastically_stable": true, "elastic_constants_GPa": {"C11": 170, "C12": 82.9, "C13": 40.2, "C22": 182, "C23": 59.5, "C33": 191, "C44": 42.8, "C55": 50.5, "C66": 86.8, "C15": 2.8, "C25": -3.6, "C35": -16.1, "C46": -7.3}, "density_g_per_cm3": 3.5, "hydrostatic_bulk_modulus_GPa": 99.4, "bulk_modulus_bounds_GPa": [99.4, 101], "shear_modulus_bounds_GPa": [54.6, 60.1], "universal_anisotropy_index": 0.52, "bulk_over_shear_modulus": 1.75, "young_moduli_along_x_y_z_GPa": [130, 133, 166], "linear_compressibilities_along_x_y_z_per_TPa": [3.72, 2.6, 3.74], "longitudinal_sound_speed_km_per_s": 7.11, "transverse_sound_speed_km_per_s": 4.05, "mean_sound_speed_km_per_s": 4.5, "debye_temperature_K": 572, "minimum_lattice_thermal_conductivity_W_per_m_K": 1.5}, "structure": {"cell": {"a": 9.901, "b": 9.202, "c": 5.373, "beta": 109.2}, "sites": [["Zr", "4e", 0, 0.1175, 0.25], ["Si", "8f", 0.2011, 0.4208, 0.2432], ["O", "8f", 0.1228, 0.0643, 0.6418], ["O", "8f", 0.1447, 0.2553, 0.2124], ["O", "8f", 0.1442, 0.4998, 0.9595]], "relaxed_in": "r²SCAN", "starting_structure": "a calculated one from the Alexandria database"}, "ground_state": {"method": "r²SCAN", "program": "dft", "energy_above_hull_meV_per_atom": 58, "magnetic_order": "none"}, "run_times": {"this_property": ["r²SCAN relaxation in a fixed cell for the elastic constants, 9 runs (18 atoms, 90 k-points): from 8 s (2 steps) to 19 s (6 steps) on 16 vCPUs (AMD EPYC), summing to 2.1 min."]}}